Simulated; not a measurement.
{"material": "amorphous SiO₂/largely crystalline HfO₂ with an oxide layer of 75% Sr and 25% Ba", "family": "dipole layers between amorphous silica and largely crystalline hafnia", "design": {"dopant": "Ba", "codopant": "Sr", "share": 75}, "added_cations_1e14_per_cm2": {"Ba": 1.81, "Sr": 5.44}, "method": "Learned potentials made this structure. NEP89 quenched the two films, and PET-MAD relaxed them, and then, with every mass set to 25 u, melted the middle of the stack at 5000 K, held it at 3200 K for 4.5 ps, cooled it to 1400 K in 9 ps and then to 100 K, and relaxed it. r²SCAN at 500 eV (PAW, Γ point, dipole correction) then relaxed it for up to 12 steps, towards 0.12 eV/Å. Atoms tagged 0 stayed where the potentials put them, and those tagged 2 moved as one body. The undoped stacks' and crystalline oxides' values were calculated beforehand in the DFT code, with the same PAW files. A threshold shift is the vacuum step of a blank, which is the same stack with a layer of HfO₂, less this stack's.", "check_against_measurements": "This method missed its check: for six elements, differences between mean shifts were 0.32 V off, where 0.25 was allowed and predicting no change gives 0.44. That supports a large change's direction, and not its size. The other quantities are unchecked. No measured shift was compared for Ba. Measured with Sr alone, in other stacks: the most negative of five caps of unknown dose (Kirsch et al., Applied Physics Letters, 2008), whose shifts were 0.25 to 0.6 V in size (Sivasubramani et al., VLSI Symposium 2007).", "limits": "There is no silicon channel, gate metal or fixed charge, and the layer was put at the interface by hand. The potentials have no explicit long-range electrostatics. PET-MAD's energies favour large dipoles more than r²SCAN's do, so it probably exaggerates differences between layers. The slab's free faces can set its gap. The melt's height is fixed by an assumed volume for each oxide, which the added thickness mostly repeats.", "note": "This is one small glass. Its step scatters from glass to glass by 0.6 to 1.2 V, depending on the layer, so only the mean of many is a prediction. A state's shares are as the DFT code divides it among the atoms, and another division would give other shares.", "zero_of_the_shifts": "The blank only adds HfO₂ to HfO₂, which should shift nothing, yet its vacuum step lies 0.26 ± 0.05 V from that of the stack with no layer, for an unknown cause. So the zero of these shifts is unsure by about that much, and those from the blank were mostly more negative than the measured ones.", "threshold_shift_of_all_cells_V": {"mean": -1.08, "standard_error": 0.088, "cells": 127, "mean_from_the_stack_with_no_layer": -0.823}, "r2SCAN": {"vacuum_step_hafnia_less_silica_eV": -0.53, "slab_gap_eV": 4.149, "highest_filled_state_shares": {"O": 0.95, "Si": 0.04, "Hf": 0.0, "Ba": 0.0, "Sr": 0.01}, "lowest_empty_state_shares": {"O": 0.48, "Si": 0.04, "Hf": 0.43, "Ba": 0.02, "Sr": 0.03}, "threshold_shift_V": -0.204, "largest_force_left_eV_per_angstrom": 0.097, "dopants": {"Ba": {"effective_coordination_number": 5.03, "oxygen_bond_angstrom": 2.725, "share_of_its_oxygens_on_Si": 0.73, "share_of_its_oxygens_on_Hf": 0.36}, "Sr": {"effective_coordination_number": 5.8, "oxygen_bond_angstrom": 2.552, "share_of_its_oxygens_on_Si": 0.47, "share_of_its_oxygens_on_Hf": 0.62}}, "Si_O_Si_bridges": 42, "oxygens_on_one_Si": 12, "O_O_bonds": 0}, "structure_from_the_learned_potentials": {"cell_angstrom": [10.5, 10.5, 29.0], "elements": "O O Si O O O O O O O Si O O O Si Si O O Si Si O O Si Si O O Si O Si Si O Si Si Si Si Si O Si Si O Si O Si O O O O O Si O O O O O O Si O O O O O O O Si O O Si O O O O O O Hf Hf Hf O O O Hf O O O O O Hf O O O Hf Hf Hf O O O Hf O O O O O Hf O O O O O O O Hf O O O O Hf O Hf O O Hf Hf O O O Hf O O O O O Hf O Hf Hf Hf Hf O Hf O O O Hf O Hf Ba O O O Sr Sr O O Ba O O Sr Sr O Sr Sr", "tags": "1010001011010010111101101000001110001111111110101111000010000010000101112211222121112211111212222121121221212212111112122111222222211112111222211111111111111111", "positions_angstrom": [[8.477, 9.035, 9.873], [10.096, 2.97, 5.967], [0.899, 9.776, 11.145], [10.276, 7.886, 8.091], [8.275, 9.634, 7.447], [0.673, 5.413, 7.209], [7.609, 3.456, 10.195], [6.567, 9.819, 5.302], [2.611, 6.19, 11.856], [1.867, 0.239, 11.983], [7.968, 6.648, 6.316], [10.14, 3.698, 10.776], [10.433, 0.871, 7.512], [6.603, 4.826, 8.308], [10.19, 5.333, 10.449], [10.237, 1.318, 5.957], [10.425, 5.9, 11.939], [7.274, 0.179, 11.542], [8.592, 10.473, 10.713], [3.156, 4.669, 11.912], [8.426, 7.992, 5.46], [3.907, 1.468, 10.982], [2.288, 2.852, 14.183], [3.906, 7.888, 7.866], [4.696, 4.633, 12.462], [9.047, 0.356, 5.333], [1.273, 0.52, 8.343], [5.052, 3.951, 6.487], [8.095, 9.594, 5.834], [8.754, 8.41, 8.399], [6.314, 5.806, 10.839], [6.036, 5.673, 12.507], [3.297, 2.408, 9.775], [2.573, 0.771, 5.803], [4.541, 2.48, 6.938], [5.128, 10.182, 5.968], [5.704, 7.104, 13.117], [8.24, 8.992, 16.585], [1.203, 6.87, 12.343], [2.136, 3.959, 12.954], [7.251, 5.025, 9.774], [0.86, 6.039, 9.586], [3.381, 0.675, 12.357], [3.091, 3.877, 10.473], [3.381, 1.782, 13.572], [2.347, 10.496, 7.239], [2.869, 3.645, 15.468], [4.578, 6.407, 7.718], [9.107, 2.922, 9.749], [0.806, 2.298, 14.348], [8.721, 5.754, 9.897], [9.907, 10.221, 11.689], [7.896, 7.128, 7.885], [5.435, 1.147, 6.649], [3.135, 2.264, 6.142], [9.962, 4.317, 6.93], [0.906, 6.99, 13.883], [4.354, 2.448, 8.544], [2.32, 7.533, 7.628], [6.473, 6.124, 5.959], [8.878, 5.3, 6.206], [1.109, 0.936, 5.122], [4.147, 8.448, 9.334], [0.96, 6.769, 8.103], [9.624, 3.639, 8.376], [4.681, 8.892, 6.853], [5.628, 5.337, 7.11], [1.902, 1.819, 9.153], [3.78, 10.468, 5.043], [1.129, 8.246, 11.507], [4.413, 10.055, 12.781], [0.954, 9.973, 9.54], [5.819, 5.629, 21.946], [7.074, 2.127, 23.527], [10.044, 3.977, 18.291], [5.101, 3.718, 18.04], [8.542, 5.631, 22.133], [5.82, 2.128, 21.945], [5.782, 0.378, 23.902], [0.947, 8.125, 15.596], [5.78, 7.384, 23.902], [4.11, 0.41, 20.289], [1.016, 2.72, 18.821], [6.533, 10.238, 19.159], [0.527, 3.88, 23.894], [9.658, 7.38, 22.42], [8.477, 0.1, 16.351], [0.78, 8.583, 17.572], [6.232, 2.064, 18.176], [4.991, 0.414, 18.137], [7.287, 1.901, 16.353], [7.076, 9.126, 23.527], [3.664, 5.235, 18.045], [3.294, 2.13, 22.142], [5.822, 9.125, 21.944], [9.656, 3.88, 22.419], [0.528, 0.379, 23.895], [9.343, 8.244, 15.598], [8.544, 9.129, 22.134], [0.153, 4.682, 16.319], [8.739, 8.71, 18.162], [4.406, 7.382, 22.432], [5.645, 0.583, 16.191], [8.223, 7.378, 23.95], [2.968, 3.88, 23.954], [4.045, 7.331, 20.323], [5.78, 3.882, 23.902], [8.834, 2.551, 17.61], [8.221, 3.88, 23.946], [1.819, 9.128, 23.527], [1.141, 5.498, 18.566], [0.526, 7.379, 23.895], [2.514, 6.859, 15.973], [9.228, 4.023, 20.227], [7.744, 5.708, 20.023], [3.711, 2.113, 18.259], [2.554, 1.998, 19.922], [0.57, 5.624, 21.938], [6.391, 4.443, 19.338], [1.82, 5.627, 23.526], [7.075, 5.63, 23.527], [9.318, 7.414, 20.378], [3.744, 9.342, 18.017], [8.9, 5.807, 18.281], [9.657, 0.38, 22.421], [3.292, 9.132, 22.142], [2.968, 0.38, 23.957], [3.292, 5.631, 22.14], [0.567, 2.128, 21.94], [8.223, 0.378, 23.949], [4.408, 0.38, 22.433], [1.654, 0.188, 19.741], [10.454, 7.255, 18.748], [2.918, 9.138, 19.801], [7.796, 9.063, 20.015], [4.408, 3.882, 22.43], [1.605, 7.535, 19.906], [2.124, 5.104, 16.636], [8.12, 2.28, 14.566], [0.569, 9.125, 21.939], [8.54, 2.129, 22.133], [1.821, 2.129, 23.526], [2.966, 7.38, 23.955], [2.847, 5.803, 19.888], [7.397, 5.958, 15.771], [1.52, 9.768, 14.926], [6.792, 8.38, 16.25], [3.515, 3.89, 20.352], [9.847, 4.143, 13.875], [5.583, 8.667, 11.115], [9.106, 0.201, 20.308], [9.055, 1.318, 9.852], [6.264, 2.285, 12.801], [6.128, 3.791, 16.339], [7.232, 4.858, 13.218], [7.571, 2.087, 19.996], [9.94, 0.394, 14.243], [6.79, 7.354, 19.836], [10.363, 0.441, 18.219], [4.614, 9.01, 15.15]]}, "structure_after_r2SCAN": {"cell_angstrom": [10.5, 10.5, 29.0], "elements": "O O Si O O O O O O O Si O O O Si Si O O Si Si O O Si Si O O Si O Si Si O Si Si Si Si Si O Si Si O Si O Si O O O O O Si O O O O O O Si O O O O O O O Si O O Si O O O O O O Hf Hf Hf O O O Hf O O O O O Hf O O O Hf Hf Hf O O O Hf O O O O O Hf O O O O O O O Hf O O O O Hf O Hf O O Hf Hf O O O Hf O O O O O Hf O Hf Hf Hf Hf O Hf O O O Hf O Hf Ba O O O Sr Sr O O Ba O O Sr Sr O Sr Sr", "tags": "1010001011010010111101101000001110001111111110101111000010000010000101112211222121112211111212222121121221212212111112122111222222211112111222211111111111111111", "positions_angstrom": [[8.483, 9.03, 9.866], [10.096, 2.97, 5.967], [0.956, 9.74, 11.107], [10.276, 7.886, 8.091], [8.275, 9.634, 7.447], [0.673, 5.413, 7.209], [7.626, 3.445, 10.175], [6.567, 9.819, 5.302], [2.714, 6.121, 11.7], [1.898, 0.228, 11.957], [7.968, 6.648, 6.316], [10.167, 3.685, 10.767], [10.433, 0.871, 7.512], [6.603, 4.826, 8.308], [10.211, 5.318, 10.438], [10.237, 1.318, 5.957], [10.505, 5.896, 11.908], [7.312, 0.157, 11.555], [8.624, 10.457, 10.724], [3.265, 4.615, 11.874], [8.426, 7.992, 5.46], [3.949, 1.329, 10.889], [2.565, 2.794, 14.158], [3.906, 7.888, 7.866], [4.793, 4.605, 12.437], [9.047, 0.356, 5.333], [1.273, 0.52, 8.343], [5.052, 3.951, 6.487], [8.095, 9.594, 5.834], [8.754, 8.41, 8.399], [6.344, 5.822, 10.811], [6.125, 5.648, 12.486], [3.315, 2.335, 9.77], [2.573, 0.771, 5.803], [4.541, 2.48, 6.938], [5.128, 10.182, 5.968], [5.807, 7.079, 13.106], [8.669, 8.942, 16.377], [1.343, 6.815, 12.241], [2.266, 3.918, 12.952], [7.273, 5.013, 9.767], [0.874, 6.025, 9.568], [3.462, 0.567, 12.289], [3.153, 3.79, 10.475], [3.585, 1.723, 13.447], [2.347, 10.496, 7.239], [3.332, 3.595, 15.33], [4.578, 6.407, 7.718], [9.122, 2.908, 9.75], [1.113, 2.226, 14.451], [8.746, 5.743, 9.889], [9.958, 10.154, 11.651], [7.896, 7.128, 7.885], [5.435, 1.147, 6.649], [3.135, 2.264, 6.142], [9.962, 4.317, 6.93], [1.183, 6.846, 13.799], [4.354, 2.448, 8.544], [2.32, 7.533, 7.628], [6.473, 6.124, 5.959], [8.878, 5.3, 6.206], [1.109, 0.936, 5.122], [4.147, 8.45, 9.327], [0.96, 6.769, 8.103], [9.624, 3.639, 8.376], [4.681, 8.892, 6.853], [5.628, 5.337, 7.11], [1.892, 1.815, 9.146], [3.78, 10.468, 5.043], [1.236, 8.218, 11.458], [4.449, 9.902, 12.678], [0.979, 9.942, 9.508], [6.419, 5.514, 21.646], [7.674, 2.012, 23.228], [10.579, 3.893, 18.018], [5.526, 3.606, 17.871], [9.142, 5.516, 21.833], [6.42, 2.013, 21.645], [6.382, 0.263, 23.602], [1.38, 8.109, 15.378], [6.38, 7.269, 23.602], [4.655, 0.288, 19.997], [1.53, 2.628, 18.575], [7.077, 10.136, 18.864], [1.127, 3.765, 23.594], [10.258, 7.265, 22.12], [8.872, 0.058, 16.196], [1.257, 8.529, 17.337], [6.693, 1.972, 17.984], [5.493, 0.306, 17.876], [7.713, 1.856, 16.151], [7.676, 9.011, 23.228], [4.174, 5.21, 17.78], [3.894, 2.015, 21.842], [6.422, 9.01, 21.644], [10.257, 3.764, 22.12], [1.128, 0.264, 23.595], [9.779, 8.277, 15.348], [9.144, 9.014, 21.834], [0.673, 4.7, 16.079], [9.224, 8.594, 17.91], [5.006, 7.267, 22.132], [6.088, 0.55, 15.912], [8.824, 7.263, 23.65], [3.569, 3.765, 23.654], [4.577, 7.223, 20.032], [6.381, 3.767, 23.603], [9.321, 2.516, 17.336], [8.821, 3.765, 23.646], [2.419, 9.013, 23.227], [1.663, 5.406, 18.319], [1.127, 7.264, 23.595], [3.036, 6.901, 15.703], [9.784, 3.927, 19.947], [8.268, 5.599, 19.768], [4.171, 1.97, 17.981], [3.059, 1.882, 19.662], [1.17, 5.509, 21.638], [6.93, 4.356, 19.049], [2.42, 5.512, 23.226], [7.676, 5.515, 23.227], [9.856, 7.305, 20.103], [4.245, 9.226, 17.734], [9.414, 5.711, 18.012], [10.257, 0.265, 22.122], [3.892, 9.017, 21.842], [3.568, 0.265, 23.657], [3.893, 5.516, 21.84], [1.167, 2.013, 21.64], [8.823, 0.263, 23.649], [5.008, 0.265, 22.133], [2.185, 0.085, 19.454], [10.952, 7.155, 18.478], [3.442, 9.026, 19.531], [8.304, 8.963, 19.763], [5.008, 3.767, 22.13], [2.13, 7.438, 19.612], [2.632, 5.145, 16.394], [8.497, 2.227, 14.346], [1.169, 9.01, 21.64], [9.14, 2.014, 21.833], [2.421, 2.014, 23.226], [3.566, 7.265, 23.655], [3.368, 5.711, 19.637], [7.753, 5.906, 15.653], [1.931, 9.742, 14.7], [7.224, 8.323, 16.056], [4.14, 3.773, 20.018], [10.184, 4.055, 13.801], [5.674, 8.618, 11.062], [9.663, 0.092, 20.016], [9.095, 1.304, 9.87], [6.369, 2.255, 12.899], [6.514, 3.688, 16.137], [7.34, 4.831, 13.138], [8.16, 1.985, 19.696], [10.262, 0.333, 14.111], [7.327, 7.247, 19.571], [10.895, 0.366, 17.926], [4.938, 8.835, 15.007]]}, "run_times": ["melt and quench of 2 cells with the learned potential PET-MAD, 64 runs (160 atoms): 2,636 to 7,212 s each on 4 vCPUs (AMD EPYC, Intel Xeon).", "r²SCAN relaxation, 127 runs (160 atoms): 93 to 1,221 s each on 16 vCPUs (AMD EPYC, Intel Xeon).", "HSE06 single point, 4 runs (160 atoms): 686 to 1,504 s each on 16 vCPUs (AMD EPYC, Intel Xeon)."]}